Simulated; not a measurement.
{"formula": "Bi3AsS6", "space_group": "P2_1/m", "property": "spin–orbit splittings at the band edges", "method": {"name": "r²SCAN with spin–orbit coupling", "program": "dft", "known_error": "In our tests on 11 semiconductors with no atom heavier than tellurium, r²SCAN's split-off energies were typically 5% under the measured ones (in Carrier and Wei, arXiv:cond-mat/0403409), while its gaps are usually too narrow, and its spin splittings have had only one test against measurement (Sakano et al., arXiv:1205.3005)."}, "notes": ["The bands, and so the gap, were made self-consistent with spin–orbit coupling, with no atom moved.", "The crystal has an inversion, which with time reversal keeps every level twofold, so no band's spins are split.", "Coordinates of k are in the reciprocal axes of the conventional cell.", "The remaining notes are on the crystal's structure and ground state.", "The ground state's two gaps alone don't show whether spin–orbit coupling has inverted the bands.", "Without spin–orbit coupling, the gap in r²SCAN+rVV10 of a compound of Pb, Bi or Po can be far wider than the real one, as it is in PbTe and Bi₂Te₃."], "caution": "Some of these results are doubtful; see the notes after them.", "values": {"r²SCAN_gap_without_the_coupling_eV": 0.69, "r²SCAN_gap_with_the_coupling_eV": 0.61, "valence_top_at": "zone-boundary point k = (0.5, 0, 0)", "conduction_bottom_at": "Γ", "valence_spin_splitting_meV": 0, "valence_spin_splitting_coefficient_α_eV_Å": 0, "conduction_spin_splitting_meV": 0, "conduction_spin_splitting_coefficient_α_eV_Å": 0}, "structure": {"cell": {"a": 11.838, "b": 3.875, "c": 11.789, "beta": 108.04}, "sites": [["Bi", "2e", 0.0411, 0.25, 0.3344], ["Bi", "2e", 0.4315, 0.25, 0.8499], ["Bi", "2e", 0.6553, 0.25, 0.5718], ["As", "2e", 0.8092, 0.25, 0.0406], ["S", "2e", 0.0577, 0.25, 0.8986], ["S", "2e", 0.2282, 0.25, 0.2622], ["S", "2e", 0.3945, 0.25, 0.0667], ["S", "2e", 0.4352, 0.25, 0.6079], ["S", "2e", 0.7528, 0.25, 0.2061], ["S", "2e", 0.8723, 0.25, 0.5096]], "relaxed_in": "r²SCAN+rVV10", "starting_structure": "a calculated one from the Alexandria database"}, "ground_state": {"method": "r²SCAN+rVV10", "program": "dft", "energy_above_hull_meV_per_atom": 71, "magnetic_order": "none"}, "notes_on_the_results": {"notes": ["In so narrow a gap the coupling may have inverted the bands, which this calculation doesn't check.", "Without the coupling, neither edge is a threefold level that lies clear of the other bands, so no split-off energy is given."]}, "run_times": {"this_property": ["r²SCAN single point (20 atoms, 18 k-points): 10 s on 4 vCPUs (AMD EPYC).", "r²SCAN single point (20 atoms, 80 k-points): 11 s on 16 vCPUs (AMD EPYC).", "r²SCAN single point with band energies, 3 runs (20 atoms, 48 k-points): from 13 s (bands at 37 k-points) to 24 s (bands at 101 k-points) on 16 vCPUs (AMD EPYC), summing to 53 s.", "r²SCAN+SOC single point with band energies (20 atoms, 36 k-points, with a search for the band edges over many further k-points): 39 s on 16 vCPUs (AMD EPYC).", "Together these used 28 vCPU-minutes."]}}